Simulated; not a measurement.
{"formula": "BaB2Se4", "space_group": "Cccm", "property": "point defect", "of": {"defect": "interstitial Ba"}, "method": {"name": "HSE06 supercell at one k-point, with the atoms held where r²SCAN+rVV10 left them after a search in PBEsol, and corrected for its size", "program": "VASP 6.6.1, with our DFT code for the band gap and the permittivities, and pydefect 0.10.1 for the correction"}, "notes": ["Charges from +2 to −2 were calculated, in a supercell of 56 atoms whose images lie 11.1 Å apart. There, at one mean-value k-point, away from Γ, VASP relaxed ten defect structures with PBEsol, and then, with r²SCAN+rVV10, the best at each charge that the defect held. A relaxation stops, often at its first step in the second functional, once it is predicted to gain under 4 meV more in the first or 8 meV in the second, and that gain is counted. One that runs out of steps may have up to 50 meV left. The size correction (after Kumagai and Oba) uses a static permittivity of 7.5 to 9.9 by axis.", "Only its likeliest places were calculated, so a lower one may have been missed. Only the nearest neighbours are listed, so longer bonds may be left out.", "The remaining notes are on the crystal's structure and ground state.", "The crystal lies 16 meV per atom above another structure of this formula, one built by analogy with a form of BaB₂S₄, in space group Cc.", "The gap in r²SCAN+rVV10 is typically 20 to 30% too narrow, by our tests."], "caution": "Some of these results are doubtful; see the notes after them.", "values": {"host_band_gap_eV": 2.54, "stable_charges": [2, 1, 0], "further_charges_may_be_stable": true, "transition_levels": [{"charges": "+2/+1", "above_valence_band_eV": 1.7, "below_conduction_band_eV": 0.84}, {"charges": "+1/0", "above_valence_band_eV": null, "below_conduction_band_eV": null}]}, "structure": {"cell": {"a": 5.542, "b": 11.079, "c": 11.089}, "sites": [["Ba", "4a", 0, 0, 0.25], ["B", "8l", 0.0002, 0.2517, 0], ["Se", "8k", 0.25, 0.25, 0.1393], ["Se", "8l", 0.2495, 0.8894, 0]], "relaxed_in": "r²SCAN+rVV10", "starting_structure": "a calculated one, made by putting other elements into a structure from the Materials Project or the Crystallography Open Database and relaxing it with the learned potential PET-OMat"}, "ground_state": {"method": "r²SCAN+rVV10", "program": "our DFT code", "energy_above_hull_meV_per_atom": 16, "magnetic_order": "none"}, "notes_on_the_results": {"notes": ["VASP then ran HSE06 on three of the defect's structures and on the perfect cell, with the atoms held. Those are the states that were stable in r²SCAN or might become so, and the hybrid hasn't tested any other charge. The valence-band top is the perfect cell's highest level, moved by r²SCAN's step from its k-point to the true top, and the gap of 2.5 eV is HSE06's by our DFT code.", "As the Fermi level rises through the gap, the defect's charge goes from +2 to +1, then 0. (+2/+1) lies 1.70 eV above the valence-band top and 0.84 eV below the conduction-band bottom. (+1/0) isn't settled: at a charge of 0, a further electron may well be held like the one before it, but this method can't show by how much. It isn't known whether the defect can turn negative.", "Counting from the valence-band top, the study from r²SCAN+rVV10's energies, in the same gap, has (+2/+1) at 1.60 eV; (+1/0) not settled.", "At a charge of +2, it has 8 Se at 3.29 Å, 2 Ba at 3.48 Å and 4 B at 3.82 Å, and 2 Ba atoms have moved 0.7 Å away from it. At a charge of +1, with one unpaired electron and 90% of the atoms' spin on three Ba, it has 8 Se at 3.32 Å, 2 Ba at 3.51 Å and 4 B at 3.87 Å, and 2 Ba atoms have moved 0.7 Å away from it.", "In HSE06 some of the charge is in a band at a charge of 0, so that state is left out.", "These further numbers aren't settled. A state at a charge of 0 isn't counted, since some of the charge is in a band. If it is counted, then by HSE06's own states, at +2, +1 and 0, (+1/0) lies 0.15 eV inside the conduction band. The energy of so spread an electron depends on the cell. At its one k-point, the perfect crystal's lowest empty level lies 0.38 eV above the conduction-band bottom, and the electron gains up to 0.10 eV by exchange with itself.", "HSE06 often makes so wide a gap too narrow, by a few tenths of an eV or, in the widest, by over 2 eV, so levels may lie further from one edge or both than is given, and one just inside the true gap may be missed."], "on_the_method": {"known_error": "This sort of defect wasn't checked systematically, but donors' levels deeper than 0.1 eV were 0.3 eV from measured ones on average, and anion vacancies' 0.5 eV."}}, "run_times": {"this_property": ["Our DFT code, r²SCAN single point, 2 runs (14 atoms): 9 s (24 k-points) and 20 s (144 k-points) on 4 vCPUs (AMD EPYC).", "Our DFT code, r²SCAN single point with band energies (14 atoms, 24 k-points, bands at 56 k-points): 12 s on 16 vCPUs (AMD EPYC).", "Our DFT code, r²SCAN single point with band energies, 2 runs (14 atoms): 12 s (81 k-points, bands at 4 k-points) and 13 s (24 k-points, bands at 8 k-points) on 4 vCPUs.", "Our DFT code, HSE06 single point with band energies (14 atoms, 24 k-points, bands at 1 k-point): 96 s on 16 vCPUs (Intel Xeon).", "Our DFT code, r²SCAN DFPT Γ-point phonons, permittivity and Born charges with their ground state (14 atoms, 48 k-points, further k-points of its own for the field's response): 2.6 min on 16 vCPUs (Intel Xeon).", "pydefect, finite-size charge corrections, 11 runs: 2 to 3 s each on 4 vCPUs (AMD EPYC), summing to 23 s.", "Its runs, timed or not, include those on the perfect crystal, and the semilocal search for the defect's structures."]}}